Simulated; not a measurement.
{"formula": "Cd2Zn2Te3Se", "space_group": "C2", "property": "dielectric response", "method": {"name": "r²SCAN perturbation theory for the field, and r²SCAN+rVV10 finite displacements for the vibrations, at 0 K", "program": "dft", "known_error": "In our tests against measurements, in r²SCAN, electronic permittivities of main-group and closed-shell compounds were typically 4% too high (65 crystals), and static ones under 20 were 4% off (85, mostly measured at room temperature)."}, "notes": ["In our tests on crystals that have gaps under 1.5 eV and no Pb or Bi, the electronic permittivity was up to 40% off.", "The indices and the reflectance, at normal incidence, hold well below the gap and above the vibrations, and the polarisability is by Clausius and Mossotti's relation. A single permittivity is a mean over directions, and the single index and the reflectance follow from the mean electronic permittivity. The principal indices are listed lowest first, and the birefringence is their spread.", "Tensors have x along a and y in the plane of a and b, and a Born tensor is that of the atom at its site's listed position, with a row for each direction of the field. An element's sites are numbered in the structure's order.", "The listed frequencies are harmonic, at Γ and transverse, with each degenerate set given once. Stability away from Γ wasn't calculated.", "The static permittivity is for a cell that keeps its shape, so it leaves out any part from a piezoelectric strain.", "The values leave out spin–orbit coupling.", "The remaining notes are on the crystal's structure and ground state.", "The gap in r²SCAN+rVV10 is typically 20 to 30% too narrow, by our tests.", "With spin–orbit coupling a gap in r²SCAN+rVV10 is usually too narrow, so it needn't be nearer the real one than the gap without."], "caution": "Some of these results are doubtful; see the notes after them.", "values": {"static_permittivity": 10.5, "electronic_permittivity": 7.46, "ionic_permittivity": 3.0, "refractive_index": 2.73, "principal_refractive_indices": [2.713, 2.741, 2.741], "birefringence": 0.028, "reflectance_below_the_gap": 0.215, "electronic_polarisability_Å3_per_formula_unit": 38.6, "static_permittivity_tensor": [[10.4, 0, 0], [0, 10.5, 0], [0, 0, 10.5]], "electronic_permittivity_tensor": [[7.36, 0, 0.01], [0, 7.51, 0], [0.01, 0, 7.51]], "born_charges_e": [{"site": "Cd", "mean": 2.2, "tensor": [[2.12, 0.03, -0.07], [-0.02, 2.27, 0], [-0.05, -0.06, 2.23]]}, {"site": "Zn", "mean": 2.08, "tensor": [[2.12, 0, 0.05], [0.05, 2.05, -0.05], [0.02, 0, 2.07]]}, {"site": "Te1", "mean": -2.02, "tensor": [[-1.77, 0, 0.07], [0, -2.12, 0], [0.02, 0, -2.18]]}, {"site": "Te2", "mean": -2.04, "tensor": [[-2.07, 0.06, -0.05], [0.13, -2.02, 0.01], [-0.04, 0.08, -2.03]]}, {"site": "Se", "mean": -2.46, "tensor": [[-2.55, 0, 0.07], [0, -2.47, 0], [0.13, 0, -2.37]]}], "infrared_active_frequencies_cm-1": [42, 42, 56, 57, 67, 68, 135, 135, 139, 140, 146, 149, 154, 156, 171, 172, 172, 177, 178, 195, 203], "permittivity_that_each_adds": [0.0, 0.0, 0.0, 0.04, 0.02, 0.03, 0.13, 0.07, 0.16, 0.06, 0.24, 0.21, 0.15, 0.06, 0.67, 0.25, 0.25, 0.17, 0.03, 0.17, 0.29], "other_optical_frequencies_cm-1": [], "highest_polar_longitudinal_frequency_cm-1": 219}, "structure": {"cell": {"a": 13.68, "b": 6.223, "c": 6.215, "beta": 116.54}, "sites": [["Cd", "4c", 0.1208, 0, 0.8609], ["Zn", "4c", 0.12, 0.4766, 0.3829], ["Te", "2a", 0, 0.711, 0], ["Te", "4c", 0.2501, 0.2364, 0.2751], ["Se", "2b", 0, 0.2624, 0.5]], "relaxed_in": "r²SCAN+rVV10", "starting_structure": "a calculated one from the Open Quantum Materials Database"}, "ground_state": {"method": "r²SCAN+rVV10", "program": "dft", "energy_above_hull_meV_per_atom": 23, "magnetic_order": "none"}, "notes_on_the_results": {"notes": ["The least direct gap is only 1.31 eV in r²SCAN, whose gaps are usually too narrow, so the electronic permittivity and the figures that follow from it may be too large. In our tests r²SCAN's ε∞ was 7% above measurement in GaAs, but 29% in Cu₂O, whose band edge has d states.", "Of the 3.00 that the ions add to the mean permittivity, 0.67 comes from the vibration at 171 cm⁻¹ (kinetic energy 46% Se, 24% Zn, 19% Cd and 10% Te), 0.29 from that at 203 cm⁻¹ (53% Se and 41% Zn) and 0.25 from that at 172 cm⁻¹ (64% Zn and 27% Te). The lowest vibration that adds 0.1 or more is at 135 cm⁻¹ (60% Te and 33% Cd), and adds 0.13. The polar vibrations' mean frequency, weighted by what each adds and taken over inverse squares, is 163 cm⁻¹. That leaves out those under 135 cm⁻¹, which together add only 0.10.", "The lowest optical vibration's kinetic energy is 50% Cd and 33% Te, and the highest one's 53% Se and 41% Zn."]}, "run_times": {"this_property": ["r²SCAN+rVV10 finite-difference Γ-point phonons with their ground state (8 atoms, 96 k-points): 2.4 min on 16 vCPUs (AMD EPYC).", "r²SCAN DFPT permittivity and Born charges with their ground state (8 atoms, 96 k-points, 320-point k-mesh for the density and further k-points of its own for the field's response): 99 s on 16 vCPUs (AMD EPYC).", "Together these used 65 vCPU-minutes."]}}